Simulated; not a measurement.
{"formula": "LiRaBS3", "space_group": "P2_1/c", "property": "relaxed structure and formation energy", "method": {"name": "r²SCAN", "program": "dft", "known_error": "On compounds other than oxides and halides in our tests, it missed measured formation enthalpies by 0.06 eV per atom and volumes by 1.6% on average."}, "notes": ["A learned potential took the relaxation's first steps, and DFT finished it. No distortion of lower symmetry was looked for, except any that an order of spins or orbitals brings, so the crystal may be unstable against one.", "The values with spin–orbit coupling rest on a further run, with no atom moved. All the others leave it out.", "The hull is built from a list of measured and predicted phases of these elements, in the same method. Most of those were relaxed by a learned potential and then loosely by DFT, which in a few left the potential's cell as it was.", "A label such as S1 counts that element's sites, in the structure's order.", "Our list of phases has no other structure of this formula, so none was compared.", "Nearly all the compounds of Ra from which the hull is built are copies of like elements' compounds, so a missing competing phase is likelier than usual.", "Radium has no stable isotope, so this crystal is radioactive.", "The gap in r²SCAN is typically 20 to 30% too narrow, by our tests."], "structure": {"cell": {"a": 7.733, "b": 8.809, "c": 8.923, "beta": 116.28}, "sites": [["Li", "4e", 0.1117, 0.0756, 0.2048], ["Ra", "4e", 0.3129, 0.6323, 0.1886], ["B", "4e", 0.2245, 0.1599, 0.9194], ["S", "4e", 0.0132, 0.1562, 0.7145], ["S", "4e", 0.2791, 0.5123, 0.5449], ["S", "4e", 0.3763, 0.1724, 0.4851]], "relaxed_in": "r²SCAN", "before_relaxation": {"source": "a guess, made by putting other elements into another crystal's structure, with its cell estimated from like compounds, by learned potentials and a fit to DFT's volumes", "space_group": "P2_1/c", "cell": {"a": 7.763, "b": 8.907, "c": 8.975, "beta": 116.51}, "sites": [["Li", "4e", 0.1003, 0.0718, 0.1981], ["Ra", "4e", 0.3172, 0.6344, 0.1932], ["B", "4e", 0.2207, 0.1648, 0.9162], ["S", "4e", 0.0092, 0.1612, 0.7137], ["S", "4e", 0.2741, 0.5072, 0.5392], ["S", "4e", 0.3722, 0.1699, 0.4836]]}}, "values": {"formation_energy_eV_per_atom": -1.468, "energy_above_hull_meV_per_atom": 0, "cohesive_energy_eV_per_atom": 4.48, "band_gap_eV": 2.62, "gap_is_direct": true, "least_direct_gap_eV": 2.62, "density_g_per_cm3": 4.14, "volume_Å3_per_atom": 22.71, "magnetic_order": "none", "formation_energy_with_spin_orbit_eV_per_atom": -1.467, "band_gap_with_spin_orbit_eV": 2.63, "least_direct_gap_with_spin_orbit_eV": 2.63, "dimensions_of_bonding": 3, "is_polar": false, "nearest_neighbours_Å": {"B–S": 1.81, "Li–S": 2.44, "Ra–S": 3.25}, "neighbours": {"Li": "5 S (4 at 2.44 to 2.58 and 1 at 2.91 Å)", "Ra": "9 S at 3.25 to 3.54 Å", "B": "3 S (1 at 1.81, 1 at 1.82 and 1 at 1.84 Å)", "S1": "1 B at 1.84 Å, 2 Li at 2.50 Å and 3 Ra (1 at 3.36, 1 at 3.52 and 1 at 3.54 Å)", "S2": "1 B at 1.82 Å, 2 Li at 2.44 and 2.91 Å and 3 Ra (1 at 3.25, 1 at 3.35 and 1 at 3.47 Å)", "S3": "1 B at 1.81 Å, 1 Li at 2.58 Å and 3 Ra (1 at 3.32, 1 at 3.40 and 1 at 3.41 Å)"}, "shortest_distances_of_other_pairs_Å": {"Li–B": 2.89, "Li–Li": 3.54, "Ra–B": 3.55, "Li–Ra": 3.83}, "lowest_mixture_of_other_formulas": [{"formula": "Ra7B4S13", "space_group": "C2/c", "share_of_atoms": 0.4, "formation_energy_eV_per_atom": -1.675, "structure_is_by_analogy": true}, {"formula": "RaB2S4", "space_group": "Cc", "share_of_atoms": 0.35, "formation_energy_eV_per_atom": -1.132, "structure_is_by_analogy": true}, {"formula": "Li2S", "space_group": "Fm-3m", "share_of_atoms": 0.25, "formation_energy_eV_per_atom": -1.511, "structure_is_from": "the Materials Project"}], "energy_above_that_mixture_meV_per_atom": -24}, "notes_on_the_results": {"notes": ["Through its 5 S, Li shares a face with 1 Ra, edges with 1 Li, 4 Ra and 2 B, and corners with 2 Li (Li–S–Li 161°), 4 Ra and 1 B. Through its 9 S, Ra shares faces with 1 Li and 2 Ra, edges with 4 Li, 5 Ra and 2 B, and corners with 4 Li, 2 Ra and 5 B. Through its 3 S, B shares edges with 2 Li and 2 Ra, and corners with 1 Li and 5 Ra.", "The formation energy is relative to bcc Li, bcc Ra, α-rhombohedral B and orthorhombic S₈.", "The relaxed crystal is itself among the listed phases, one built by analogy with a form of LiBaBS₃.", "No moments survive from a start with parallel spins.", "The band gap is direct, at the zone-boundary point k = (0.5, 0, 0). Here k is in the reciprocal axes of the conventional cell."]}, "run_times": {"relaxation_and_ground_state": ["The learned potential PET-MAD, first guess at the structure, which DFT may not use (24 atoms): 13 s on 4 vCPUs (AMD EPYC).", "r²SCAN single point, 2 runs (24 atoms): 20 s (90 k-points) and 21 s (20 k-points, spin-polarised) on 16 vCPUs.", "r²SCAN single point (24 atoms, 16 k-points): 24 s on 4 vCPUs (Intel Xeon).", "r²SCAN relaxation (24 atoms, 20 k-points, 9 steps): 61 s on 16 vCPUs (Intel Xeon).", "r²SCAN single point with band energies, 2 runs (24 atoms, 20 k-points): 13 s (bands at 15 k-points) and 20 s (bands at 55 k-points) on 16 vCPUs (Intel Xeon).", "r²SCAN+SOC single point with band energies (24 atoms, 16 k-points, bands at 11 k-points): 3.2 min on 16 vCPUs (Intel Xeon).", "Together these used 90 vCPU-minutes."]}}